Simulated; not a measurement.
{"formula": "Ca2IrIn8", "space_group": "P4/mmm", "property": "relaxed structure and formation energy", "method": {"name": "r²SCAN", "program": "dft", "known_error": "On alloys and other crystals with few anions or none in our tests, it missed measured formation enthalpies by 0.05 eV per atom and volumes by 1.5% on average. Its competing phases and elements may have used one too. Put on one zero, their energies agreed within 0.13 meV per atom in nine of ten, but about one magnetic run in fifty ended in another state."}, "notes": ["A learned potential took the relaxation's first steps, and DFT finished it. No distortion of lower symmetry was looked for, except any that an order of spins or orbitals brings, so the crystal may be unstable against one.", "The values with spin–orbit coupling rest on a further run, with no atom moved. All the others leave it out.", "The hull is built from a list of measured and predicted phases of these elements, in the same method. Most of those were relaxed by a learned potential and then loosely by DFT, which in a few left the potential's cell as it was.", "In our tests the cohesive energies of 22 transition metals missed by 0.4 eV per atom on average, and a compound carries its elements' errors in proportion.", "The states at the Fermi level are averaged over about 0.1 eV.", "A label such as In1 counts that element's sites, in the structure's order.", "The formation energy is relative to fcc Ca, fcc Ir and tetragonal In.", "Our list of phases has no other structure of this formula, so none was compared."], "values": {"formation_energy_eV_per_atom": -0.414, "energy_above_hull_meV_per_atom": 14, "cohesive_energy_eV_per_atom": 3.19, "band_gap_eV": 0.0, "states_at_fermi_level_per_eV_per_atom": 0.37, "unenhanced_sommerfeld_coefficient_mJ_per_K2_per_mol_of_atoms": 0.86, "density_g_per_cm3": 7.44, "volume_Å3_per_atom": 24.15, "magnetic_order": "none", "formation_energy_with_spin_orbit_eV_per_atom": -0.415, "band_gap_with_spin_orbit_eV": 0.0, "states_at_fermi_level_with_spin_orbit_per_eV_per_atom": 0.37, "dimensions_of_bonding": 3, "is_polar": false, "nearest_neighbours_Å": {"Ir–In": 2.77, "In–In": 2.97, "Ca–In": 3.24}, "neighbours": {"Ca": "12 In (4 at 3.24, 4 at 3.30 and 4 at 3.32 Å)", "Ir": "8 In at 2.77 Å [cube]", "In1": "8 In (4 at 3.30 and 4 at 3.33 Å) and 4 Ca at 3.32 Å [cuboctahedron]", "In2": "8 In (4 at 3.24 and 4 at 3.33 Å) and 4 Ca at 3.30 Å [cuboctahedron]", "In3": "2 Ir at 2.77 Å, 7 In (1 at 2.97, 2 at 3.24 and 4 at 3.30 Å) and 2 Ca at 3.24 Å"}, "shortest_distances_of_other_pairs_Å": {"Ca–Ir": 3.73}, "lowest_mixture_of_other_formulas": [{"formula": "CaIn2", "space_group": "P6_3/mmc", "share_of_atoms": 0.455, "formation_energy_eV_per_atom": -0.594, "structure_is_from": "the Materials Project"}, {"formula": "Ir2In9", "space_group": "P2_1/c", "share_of_atoms": 0.333, "formation_energy_eV_per_atom": -0.212, "structure_is_by_analogy": true}, {"formula": "CaIrIn5", "space_group": "P4/mmm", "share_of_atoms": 0.212, "formation_energy_eV_per_atom": -0.415, "structure_is_from": "OQMD"}], "energy_above_that_mixture_meV_per_atom": 14}, "structure": {"cell": {"a": 4.669, "c": 12.186}, "sites": [["Ca", "2g", 0, 0, 0.3062], ["Ir", "1a", 0, 0, 0], ["In", "2e", 0, 0.5, 0.5], ["In", "2h", 0.5, 0.5, 0.3056], ["In", "4i", 0, 0.5, 0.1218]], "relaxed_in": "r²SCAN", "before_relaxation": {"source": "a calculated one from the Alexandria database", "space_group": "P4/mmm", "cell": {"a": 4.712, "c": 12.297}, "sites": [["Ca", "2g", 0, 0, 0.3063], ["Ir", "1a", 0, 0, 0], ["In", "2e", 0, 0.5, 0.5], ["In", "2h", 0.5, 0.5, 0.3095], ["In", "4i", 0, 0.5, 0.122]]}}, "notes_on_the_results": {"notes": ["The relaxed crystal is itself among the listed phases, one from Alexandria.", "No moments survive from a start with parallel spins."]}, "run_times": {"relaxation_and_ground_state": ["The learned potential PET-MAD, first guess at the structure, which DFT may not use (11 atoms): 15 s on 4 vCPUs (AMD EPYC).", "r²SCAN single point, 4 runs (11 atoms): from 13 s (32 k-points, spin-polarised) to 22 s (324 k-points) on 4 vCPUs (AMD EPYC), summing to 69 s.", "r²SCAN relaxation (11 atoms, 144 k-points, 5 steps): 11 s on 16 vCPUs (AMD EPYC).", "r²SCAN single point with band energies (11 atoms, 196 k-points, bands at 104 k-points): 14 s on 16 vCPUs (AMD EPYC).", "r²SCAN single point with density of states (11 atoms, 72 k-points, 576-point k-mesh for the density of states): 26 s on 4 vCPUs (AMD EPYC).", "r²SCAN+SOC single point with density of states (11 atoms, 72 k-points, 576-point k-mesh for the density of states): 18 s on 16 vCPUs (AMD EPYC).", "Together these used 19 vCPU-minutes."]}}